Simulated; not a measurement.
{"material": "PtSi on CdS(0001)", "family": "semiconductors under one contact", "design": {"semiconductor": "CdS", "face": "(0001)", "contact": "PtSi"}, "name": "PtSi on CdS(0001)", "semiconductor": "CdS", "semiconductor_face": "(0001)", "contact": "PtSi", "contact_structure": "MnP type", "contact_space_group": "Pnma", "spin": "none, so any magnetic order is left out", "terminating_element": null, "segregated_element": null, "method": "Periodic cells of alternating semiconductor and contact, each with two interfaces and its own orientation of the contact, which takes the strain. The learned potential PET-MAD chose each cell's endings and arrangement. Our DFT code then relaxed all but the semiconductor's middle in r²SCAN (PAW, 480 eV). A barrier joins r²SCAN's Fermi level to the bulk's HSE06 band edges through the electrostatic potential in that middle, with spin–orbit coupling in the valence edge. It is the named face's, and the interface energy is the mean of that face's and the opposite one's. The interface energy is against the bulk semiconductor and the strained contact, whose strain energy is the learned potential's, at the chemical potentials given, which are in the middle of any range that is left free, and against the pure element for any added atoms. That with no reservoir has each cell at the potentials that favour it least, of those that the two crystals allow. A relaxation has settled once its forces are under 0.12 eV/Å and the next step promises under 0.03 eV, or once they are under 0.35 eV/Å and two steps have gained under 0.03 eV.", "check_against_measurements": {"summary": "The calculated electron barriers were compared with 84 published values, for cleanly laid metals and a few silicides on 16 semiconductors, and their difference between two semiconductors under one contact was 0.42 eV off (root mean square), or 0.38 eV without two partly finished cases. Diamond, SiC, GaN and ZnO were then set aside, as their barriers had been 0.6 to 1.2 eV off in separate checks of changing the contact, and on the other eleven it was 0.30 eV off, against 0.58 eV for predicting none, with barriers that were 0.16 eV too low on average, and nearly 0.4 eV on ZnS, ZnTe and CdTe. The difference between two contacts on one III–V crystal was worse than predicting none, and so was that between two nitrides or other such compounds on Si or Ge. On Ge, counting a later comparison, six of the seven contacts that were calculated under 0.35 eV measure 0.49 to 0.60. The ordered alloys, InAs, GaSb, AlSb, AlP, BP, BAs, BeTe, CdSe, the polar faces of CdS, compound contacts on any of these but Si and Ge, hole barriers, interface energies and the effect of changing the face are unchecked.", "properties": {"electron barrier": {"bar": "missed, with an error in a change of 0.42 eV, against a bar of 0.40 and 1.50 for predicting no change, once two partly finished cases are counted", "least_change_taken_as_resolved": "0.45 eV"}}, "failed": {"a barrier's change between two contacts on one III–V crystal": "an error in a change of 0.22 eV, against a bar of 0.40 and 0.17 for predicting no change", "a barrier's change between two nitrides or other such compounds on Si or Ge": "an error in a change of 0.36 eV, against a bar of 0.40 and 0.26 for predicting no change"}}, "notes": ["on this polar face the barrier is rough, as the potential's slope in the semiconductor's middle is followed in a straight line to the face", "every interface is clean and at 0 K; the search lets the outer 3 to 4 Å of each crystal mix, which for a reactive metal can take up most or all of the contact, as that may be only 11 Å thick", "the search is short and can miss the lowest arrangement, and the barriers have no image lowering or band bending", "the k-mesh is shifted to leave out the zone's centre, so states at a band's very edge aren't sampled; a negative barrier means that the Fermi level lies in the band, and its size is rough", "VASP supplied the band edges' small steps from the k-mesh to the true extrema, and the spin–orbit shift", "the search could add or remove outer atoms, so the element that meets the contact needn't be the one that usually ends this face"], "caution": "Some of these results are doubtful; see the notes after them.", "electron_barrier_eV": 0.0, "hole_barrier_eV": 2.16, "hse06_band_gap_eV": 2.16, "interface_energy_J_per_m2": 0.88, "interface_energy_with_no_reservoir_J_per_m2": 1.31, "values_are": "means over the cells", "cells_without_a_result": 0, "barrier_standard_error_eV": 0.08, "barrier_standard_error_is": "from the 0.14 eV by which such a contact's cells usually scatter", "chemical_potentials_against_the_elements_eV": {"Cd": -0.81, "S": -0.81, "Pt": -0.69, "Si": -0.69}, "cells": [{"contact_face": "(102)", "contact_strains_percent": [-0.0, -1.5], "area_angstrom2": 90.4, "formula": "Cd47Pt36S48Si33", "electron_barrier_eV": 0.11, "hole_barrier_eV": 2.06, "interface_energy_J_per_m2": 0.88, "rough_electron_barrier_at_the_opposite_face_eV": 0.07, "k_mesh": [4, 2, 1], "largest_force_eV_per_angstrom": 0.095, "relaxation_settled": true, "thickest_mixed_layer_angstrom": 0.5, "contact_atoms": 69, "contact_atoms_over_3.6_angstrom_from_the_semiconductors": 45, "structure_from_the_learned_potential": {"lattice_angstrom": [[0.0, 7.223, 0.0], [-12.511, 0.0, 0.0], [4.301, -2.246, 38.807]], "species": ["Pt", "Pt", "Pt", "Pt", "Si", "Pt", "Pt", "Si", "Si", "Si", "Si", "Si", "Pt", "Pt", "Si", "Si", "Pt", "Pt", "Pt", "Pt", "S", "S", "S", "S", "S", "S", "Cd", "Cd", "Cd", "Cd", "Cd", "Cd", "S", "S", "S", "S", "S", "S", "Cd", "Cd", "Cd", "Cd", "Cd", "Cd", "S", "S", "S", "S", "S", "S", "Cd", "Cd", "Cd", "Cd", "Cd", "Cd", "S", "S", "S", "S", "S", "S", "Cd", "Cd", "Cd", "Cd", "Cd", "Cd", "S", "S", "S", "S", "S", "S", "Cd", "Cd", "Cd", "Cd", "Cd", "Cd", "S", "S", "S", "S", "S", "S", "Cd", "Cd", "Cd", "Cd", "Cd", "Cd", "S", "S", "S", "S", "S", "S", "Cd", "Cd", "Cd", "Cd", "Cd", "Cd", "S", "S", "S", "S", "S", "S", "Si", "Cd", "Cd", "Cd", "Cd", "Cd", "Pt", "Pt", "Pt", "Pt", "Si", "Si", "Si", "Pt", "Si", "Pt", "Si", "Si", "Si", "Pt", "Si", "Pt", "Pt", "Pt", "Pt", "Pt", "Si", "Si", "Pt", "Pt", "Si", "Si", "Si", "Si", "Pt", "Pt", "Si", "Si", "Pt", "Pt", "Pt", "Pt", "Si", "Si", "Pt", "Pt", "Si", "Si", "Si", "Si", "Pt", "Pt", "Si", "Si"], "cartesian_positions_angstrom": [[-7.886, 2.49, -17.051], [-7.86, 6.139, -17.012], [-1.906, 0.68, -16.564], [-1.926, 4.344, -16.524], [-4.23, 0.669, -15.653], [-11.796, 0.815, -15.653], [-11.842, 4.242, -15.631], [-9.902, 6.182, -15.463], [-4.039, 4.388, -15.396], [-9.848, 2.551, -15.449], [-7.571, 4.299, -15.322], [-7.464, 0.741, -15.294], [-5.713, 2.601, -15.296], [-5.759, 6.07, -15.035], [-0.611, 6.154, -15.077], [-0.584, 2.5, -14.503], [-2.966, 2.422, -14.526], [-2.842, 6.276, -14.467], [-9.434, 0.734, -14.006], [-9.516, 4.396, -14.009], [-6.183, 5.998, -12.49], [-4.07, 2.358, -12.313], [-0.076, 2.411, -12.263], [-8.509, 2.432, -12.266], [-2.154, 5.968, -12.158], [-10.346, 6.022, -12.182], [-6.227, 3.585, -11.662], [-0.044, 7.17, -11.483], [-4.236, 7.214, -11.387], [-8.151, 7.151, -11.39], [-2.156, 3.606, -11.273], [-10.534, 3.576, -11.234], [-6.266, 3.615, -9.054], [-12.501, 7.226, -8.931], [-8.3, 7.234, -8.885], [-4.194, 7.23, -8.856], [-2.104, 3.617, -8.773], [-10.446, 3.62, -8.766], [-8.289, 2.426, -8.049], [-4.244, 2.421, -8.04], [-2.085, 6.06, -8.038], [-10.41, 6.072, -8.039], [-6.247, 5.963, -8.034], [-0.03, 2.375, -8.014], [-10.426, 6.019, -5.5], [-12.511, 2.408, -5.5], [-6.256, 6.019, -5.5], [-8.341, 2.408, -5.5], [-2.085, 6.019, -5.5], [-4.17, 2.408, -5.5], [-8.341, 0.0, -4.666], [-10.426, 3.612, -4.666], [-4.17, 0.0, -4.666], [-6.256, 3.612, -4.666], [0.0, 0.0, -4.666], [-2.085, 3.612, -4.666], [-8.341, 0.0, -2.112], [-10.426, 3.612, -2.112], [-4.17, 0.0, -2.112], [-6.256, 3.612, -2.112], [0.0, 0.0, -2.112], [-2.085, 3.612, -2.112], [-10.426, 6.019, -1.277], [-12.511, 2.408, -1.277], [-6.256, 6.019, -1.277], [-8.341, 2.408, -1.277], [-2.085, 6.019, -1.277], [-4.17, 2.408, -1.277], [-10.426, 6.019, 1.277], [-12.511, 2.408, 1.277], [-6.256, 6.019, 1.277], [-8.341, 2.408, 1.277], [-2.085, 6.019, 1.277], [-4.17, 2.408, 1.277], [-8.341, 0.0, 2.112], [-10.426, 3.612, 2.112], [-4.17, 0.0, 2.112], [-6.256, 3.612, 2.112], [0.0, 0.0, 2.112], [-2.085, 3.612, 2.112], [-8.341, 0.0, 4.666], [-10.426, 3.612, 4.666], [-4.17, 0.0, 4.666], [-6.256, 3.612, 4.666], [0.0, 0.0, 4.666], [-2.085, 3.612, 4.666], [-10.426, 6.019, 5.5], [-12.511, 2.408, 5.5], [-6.256, 6.019, 5.5], [-8.341, 2.408, 5.5], [-2.085, 6.019, 5.5], [-4.17, 2.408, 5.5], [-12.509, 2.439, 7.985], [-10.455, 5.998, 8.032], [-8.287, 2.412, 8.061], [-2.167, 6.037, 8.106], [-6.186, 6.026, 8.121], [-4.15, 2.354, 8.126], [-0.04, 0.027, 8.678], [-10.409, 3.577, 8.757], [-8.341, 7.196, 8.773], [-2.068, 3.607, 8.807], [-6.207, 3.617, 8.91], [-4.183, 0.015, 9.188], [-12.397, 0.426, 11.213], [-10.597, 3.454, 11.314], [-8.6, 7.077, 11.297], [-1.649, 3.545, 11.378], [-6.329, 3.326, 11.527], [-3.93, 7.166, 11.803], [-12.365, 2.416, 12.124], [-6.716, 5.788, 12.249], [-10.499, 5.856, 12.462], [-1.559, 6.084, 12.462], [-3.741, 2.438, 12.511], [-8.504, 2.112, 12.57], [-5.681, 3.817, 14.004], [-5.424, 0.189, 13.995], [-12.21, 2.399, 14.422], [-12.166, 5.483, 14.566], [-1.914, 2.105, 15.001], [-11.234, 0.354, 14.998], [-1.946, 5.688, 15.054], [-9.323, 1.896, 15.183], [-7.812, 3.907, 15.159], [-9.372, 5.932, 15.22], [-7.456, 0.284, 15.234], [-5.233, 5.605, 15.463], [-5.269, 2.042, 15.495], [-3.352, 3.876, 15.751], [-10.724, 3.894, 15.713], [-3.278, 0.314, 15.807], [-0.611, 0.3, 16.575], [-0.704, 3.867, 16.648], [-7.258, 5.652, 17.032], [-7.242, 2.098, 17.059], [-9.601, 5.765, 17.639], [-9.624, 1.998, 17.613], [-4.555, 5.699, 17.807], [-4.534, 2.096, 17.83], [-2.664, 3.887, 18.065], [-2.645, 0.281, 18.089], [-0.404, 5.722, 18.181], [-0.384, 2.054, 18.194], [-11.024, 3.9, 18.298], [-11.098, 0.258, 18.504], [-6.08, 3.89, 18.459], [-6.077, 0.279, 18.448], [-8.396, 3.862, 19.144], [-8.378, 0.266, 19.15], [-2.44, 5.695, 19.712], [-2.43, 2.084, 19.734], [-4.775, 5.687, 20.341], [-4.766, 2.101, 20.353], [-12.29, 5.655, 20.55], [-12.256, 2.112, 20.513], [-10.366, 3.864, 20.661], [-10.355, 0.28, 20.74], [-8.142, 5.688, 20.802], [-8.129, 2.071, 20.818], [-6.312, 3.901, 21.053], [-6.282, 0.296, 21.014], [-1.206, 3.856, 21.331], [-1.221, 0.293, 21.152]]}, "structure_relaxed_in_r2scan": {"lattice_angstrom": [[0.0, 7.223, 0.0], [-12.511, 0.0, 0.0], [4.303, -2.217, 38.821]], "species": ["Pt", "Pt", "Pt", "Pt", "Si", "Pt", "Pt", "Si", "Si", "Si", "Si", "Si", "Pt", "Pt", "Si", "Si", "Pt", "Pt", "Pt", "Pt", "S", "S", "S", "S", "S", "S", "Cd", "Cd", "Cd", "Cd", "Cd", "Cd", "S", "S", "S", "S", "S", "S", "Cd", "Cd", "Cd", "Cd", "Cd", "Cd", "S", "S", "S", "S", "S", "S", "Cd", "Cd", "Cd", "Cd", "Cd", "Cd", "S", "S", "S", "S", "S", "S", "Cd", "Cd", "Cd", "Cd", "Cd", "Cd", "S", "S", "S", "S", "S", "S", "Cd", "Cd", "Cd", "Cd", "Cd", "Cd", "S", "S", "S", "S", "S", "S", "Cd", "Cd", "Cd", "Cd", "Cd", "Cd", "S", "S", "S", "S", "S", "S", "Cd", "Cd", "Cd", "Cd", "Cd", "Cd", "S", "S", "S", "S", "S", "S", "Si", "Cd", "Cd", "Cd", "Cd", "Cd", "Pt", "Pt", "Pt", "Pt", "Si", "Si", "Si", "Pt", "Si", "Pt", "Si", "Si", "Si", "Pt", "Si", "Pt", "Pt", "Pt", "Pt", "Pt", "Si", "Si", "Pt", "Pt", "Si", "Si", "Si", "Si", "Pt", "Pt", "Si", "Si", "Pt", "Pt", "Pt", "Pt", "Si", "Si", "Pt", "Pt", "Si", "Si", "Si", "Si", "Pt", "Pt", "Si", "Si"], "cartesian_positions_angstrom": [[-7.88, 2.464, -17.076], [-7.814, 6.118, -17.037], [-1.915, 0.634, -16.592], [-1.96, 4.31, -16.541], [-4.224, 0.644, -15.625], [-11.792, 0.819, -15.685], [-11.838, 4.236, -15.678], [-9.875, 6.174, -15.482], [-4.024, 4.336, -15.302], [-9.834, 2.548, -15.493], [-7.563, 4.28, -15.389], [-7.465, 0.697, -15.344], [-5.719, 2.568, -15.305], [-5.705, 6.034, -15.039], [-0.58, 6.155, -15.088], [-0.587, 2.494, -14.543], [-2.941, 2.375, -14.538], [-2.792, 6.25, -14.46], [-9.401, 0.744, -14.027], [-9.471, 4.374, -14.024], [-6.166, 6.026, -12.471], [-4.039, 2.362, -12.258], [-0.091, 2.433, -12.285], [-8.533, 2.502, -12.334], [-2.193, 5.99, -12.136], [-10.391, 6.003, -12.172], [-6.207, 3.592, -11.73], [-0.062, 7.191, -11.528], [-4.252, 7.237, -11.341], [-8.189, 7.135, -11.45], [-2.138, 3.627, -11.255], [-10.559, 3.582, -11.235], [-6.275, 3.619, -9.068], [-12.507, 7.237, -8.945], [-8.31, 7.243, -8.913], [-4.204, 7.237, -8.805], [-2.098, 3.628, -8.749], [-10.444, 3.621, -8.752], [-8.282, 2.426, -8.062], [-4.253, 2.444, -8.055], [-2.077, 6.074, -8.044], [-10.419, 6.082, -8.058], [-6.269, 5.96, -8.051], [-0.026, 2.374, -8.02], [-10.426, 6.019, -5.5], [-12.511, 2.408, -5.5], [-6.256, 6.019, -5.5], [-8.341, 2.408, -5.5], [-2.085, 6.019, -5.5], [-4.17, 2.408, -5.5], [-8.341, 0.0, -4.666], [-10.426, 3.612, -4.666], [-4.17, 0.0, -4.666], [-6.256, 3.612, -4.666], [0.0, 0.0, -4.666], [-2.085, 3.612, -4.666], [-8.341, 0.0, -2.112], [-10.426, 3.612, -2.112], [-4.17, 0.0, -2.112], [-6.256, 3.612, -2.112], [0.0, 0.0, -2.112], [-2.085, 3.612, -2.112], [-10.426, 6.019, -1.277], [-12.511, 2.408, -1.277], [-6.256, 6.019, -1.277], [-8.341, 2.408, -1.277], [-2.085, 6.019, -1.277], [-4.17, 2.408, -1.277], [-10.426, 6.019, 1.277], [-12.511, 2.408, 1.277], [-6.256, 6.019, 1.277], [-8.341, 2.408, 1.277], [-2.085, 6.019, 1.277], [-4.17, 2.408, 1.277], [-8.341, 0.0, 2.112], [-10.426, 3.612, 2.112], [-4.17, 0.0, 2.112], [-6.256, 3.612, 2.112], [0.0, 0.0, 2.112], [-2.085, 3.612, 2.112], [-8.341, 0.0, 4.666], [-10.426, 3.612, 4.666], [-4.17, 0.0, 4.666], [-6.256, 3.612, 4.666], [0.0, 0.0, 4.666], [-2.085, 3.612, 4.666], [-10.426, 6.019, 5.5], [-12.511, 2.408, 5.5], [-6.256, 6.019, 5.5], [-8.341, 2.408, 5.5], [-2.085, 6.019, 5.5], [-4.17, 2.408, 5.5], [-12.501, 2.434, 7.967], [-10.445, 5.992, 8.02], [-8.28, 2.4, 8.048], [-2.157, 6.036, 8.079], [-6.188, 6.037, 8.109], [-4.148, 2.377, 8.099], [-0.032, 0.021, 8.696], [-10.4, 3.566, 8.775], [-8.344, 7.194, 8.819], [-2.055, 3.607, 8.821], [-6.208, 3.627, 8.943], [-4.167, 0.04, 9.184], [-12.431, 0.436, 11.211], [-10.589, 3.441, 11.315], [-8.594, 7.052, 11.334], [-1.612, 3.574, 11.363], [-6.365, 3.312, 11.504], [-3.916, 7.199, 11.748], [-12.366, 2.44, 12.135], [-6.673, 5.762, 12.278], [-10.582, 5.885, 12.406], [-1.613, 6.094, 12.479], [-3.666, 2.396, 12.66], [-8.466, 2.126, 12.61], [-5.678, 3.806, 13.98], [-5.501, 0.168, 14.072], [-12.224, 2.398, 14.433], [-12.158, 5.488, 14.574], [-1.939, 2.149, 15.01], [-11.253, 0.357, 14.998], [-1.93, 5.735, 15.088], [-9.363, 1.879, 15.208], [-7.746, 3.819, 15.201], [-9.419, 5.936, 15.264], [-7.476, 0.288, 15.325], [-5.267, 5.56, 15.448], [-5.256, 2.055, 15.476], [-3.327, 3.947, 15.803], [-10.758, 3.884, 15.725], [-3.266, 0.355, 15.824], [-0.594, 0.267, 16.615], [-0.675, 3.871, 16.668], [-7.288, 5.617, 17.01], [-7.288, 2.106, 17.077], [-9.604, 5.733, 17.672], [-9.64, 1.979, 17.624], [-4.584, 5.715, 17.804], [-4.539, 2.122, 17.809], [-2.654, 3.894, 18.098], [-2.643, 0.286, 18.087], [-0.409, 5.706, 18.196], [-0.39, 2.05, 18.179], [-11.013, 3.87, 18.344], [-11.065, 0.236, 18.511], [-6.063, 3.893, 18.471], [-6.064, 0.297, 18.433], [-8.385, 3.884, 19.15], [-8.361, 0.268, 19.139], [-2.458, 5.706, 19.706], [-2.446, 2.07, 19.724], [-4.802, 5.695, 20.336], [-4.786, 2.115, 20.347], [-12.301, 5.656, 20.539], [-12.27, 2.105, 20.479], [-10.365, 3.854, 20.678], [-10.366, 0.276, 20.751], [-8.139, 5.702, 20.793], [-8.144, 2.073, 20.805], [-6.31, 3.909, 21.055], [-6.294, 0.306, 21.021], [-1.171, 3.846, 21.349], [-1.202, 0.296, 21.171]]}}, {"contact_face": "(100)", "contact_strains_percent": [5.2, -0.0], "area_angstrom2": 45.2, "formula": "Cd23Pt20S25Si18", "electron_barrier_eV": 0.03, "hole_barrier_eV": 2.14, "interface_energy_J_per_m2": 0.83, "rough_electron_barrier_at_the_opposite_face_eV": 0.08, "k_mesh": [4, 4, 1], "largest_force_eV_per_angstrom": 0.027, "relaxation_settled": true, "thickest_mixed_layer_angstrom": 0.0, "contact_atoms": 38, "contact_atoms_over_3.6_angstrom_from_the_semiconductors": 24, "structure_from_the_learned_potential": {"lattice_angstrom": [[0.0, 7.223, 0.0], [-6.256, -3.612, 0.0], [-3.143, 1.129, 39.87]], "species": ["Pt", "Pt", "Pt", "Pt", "Si", "Si", "Si", "Si", "Pt", "Pt", "Pt", "Pt", "S", "S", "S", "Cd", "Cd", "Cd", "S", "S", "S", "Cd", "Cd", "Cd", "S", "S", "S", "Cd", "Cd", "Cd", "S", "S", "S", "Cd", "Cd", "Cd", "S", "S", "S", "Cd", "Cd", "Cd", "S", "S", "S", "Cd", "Cd", "Cd", "S", "S", "S", "Cd", "Cd", "Cd", "S", "S", "S", "Cd", "Cd", "S", "Si", "Si", "Pt", "Pt", "Pt", "Pt", "Si", "Si", "Si", "Si", "Pt", "Pt", "Pt", "Pt", "Si", "Si", "Si", "Si", "Pt", "Pt", "Pt", "Pt", "Si", "Si", "Si", "Si"], "cartesian_positions_angstrom": [[-4.938, 1.488, -17.058], [-1.794, 3.33, -17.056], [-1.482, -0.778, -17.06], [-4.583, -2.532, -17.048], [-0.614, 1.348, -15.938], [-3.696, -0.338, -15.811], [-0.513, 5.147, -15.14], [-3.563, 3.534, -15.097], [-4.993, -1.836, -14.473], [-1.774, -0.15, -14.426], [-4.479, 1.493, -14.382], [-1.351, 3.058, -14.346], [-6.11, -1.278, -12.416], [-2.151, -0.952, -12.206], [-4.315, 2.279, -12.137], [-2.213, 3.744, -11.739], [-0.03, -0.0, -11.297], [-4.231, -0.009, -11.146], [-2.078, 3.622, -9.13], [0.009, 0.019, -8.795], [-4.182, -0.011, -8.681], [-4.1, 2.469, -8.041], [-2.057, 5.942, -8.036], [-0.099, 2.441, -8.022], [-6.256, -1.204, -5.5], [-2.085, 6.019, -5.5], [-4.17, 2.408, -5.5], [-4.17, 0.0, -4.666], [0.0, 0.0, -4.666], [-2.085, 3.612, -4.666], [-4.17, 0.0, -2.112], [0.0, 0.0, -2.112], [-2.085, 3.612, -2.112], [-6.256, -1.204, -1.277], [-2.085, 6.019, -1.277], [-4.17, 2.408, -1.277], [-6.256, -1.204, 1.277], [-2.085, 6.019, 1.277], [-4.17, 2.408, 1.277], [-4.17, 0.0, 2.112], [0.0, 0.0, 2.112], [-2.085, 3.612, 2.112], [-4.17, 0.0, 4.666], [0.0, 0.0, 4.666], [-2.085, 3.612, 4.666], [-6.256, -1.204, 5.5], [-2.085, 6.019, 5.5], [-4.17, 2.408, 5.5], [-2.062, -1.127, 8.018], [-4.173, 2.312, 8.067], [-6.253, -1.188, 8.121], [-2.139, 3.67, 8.638], [-6.21, 3.635, 8.862], [-4.128, -0.087, 9.012], [-2.635, 4.167, 11.171], [-6.005, 2.796, 11.272], [-4.215, -0.222, 11.609], [-0.343, 4.138, 12.496], [-3.719, 2.2, 12.51], [-1.18, 1.709, 12.628], [-3.301, -1.807, 12.808], [-0.156, -0.043, 13.279], [-4.445, 4.182, 14.495], [-1.662, 5.777, 14.504], [-4.964, 1.048, 14.772], [-1.738, 2.684, 14.776], [-2.7, 0.573, 15.451], [-5.684, -1.148, 15.447], [-5.843, 2.535, 16.312], [-2.658, 4.253, 16.353], [-4.955, -2.643, 17.297], [-1.814, -0.832, 17.312], [-4.639, 0.42, 17.454], [-1.522, 2.252, 17.449], [-3.766, 2.521, 18.362], [-0.617, 4.342, 18.372], [-0.594, 0.706, 19.058], [-3.728, -1.096, 19.072], [-4.593, 4.056, 20.063], [-1.473, 5.874, 20.078], [-4.891, 0.959, 20.149], [-1.762, 2.737, 20.14], [-2.655, 0.644, 21.183], [-5.777, -1.166, 21.154], [-5.818, 2.426, 21.845], [-2.691, 4.221, 21.824]]}, "structure_relaxed_in_r2scan": {"lattice_angstrom": [[0.0, 7.223, 0.0], [-6.256, -3.612, 0.0], [-3.199, 1.121, 39.86]], "species": ["Pt", "Pt", "Pt", "Pt", "Si", "Si", "Si", "Si", "Pt", "Pt", "Pt", "Pt", "S", "S", "S", "Cd", "Cd", "Cd", "S", "S", "S", "Cd", "Cd", "Cd", "S", "S", "S", "Cd", "Cd", "Cd", "S", "S", "S", "Cd", "Cd", "Cd", "S", "S", "S", "Cd", "Cd", "Cd", "S", "S", "S", "Cd", "Cd", "Cd", "S", "S", "S", "Cd", "Cd", "Cd", "S", "S", "S", "Cd", "Cd", "S", "Si", "Si", "Pt", "Pt", "Pt", "Pt", "Si", "Si", "Si", "Si", "Pt", "Pt", "Pt", "Pt", "Si", "Si", "Si", "Si", "Pt", "Pt", "Pt", "Pt", "Si", "Si", "Si", "Si"], "cartesian_positions_angstrom": [[-4.887, 1.504, -17.116], [-1.744, 3.325, -17.15], [-1.396, -0.851, -17.042], [-4.503, -2.509, -17.076], [-0.642, 1.332, -16.002], [-3.689, -0.345, -15.806], [-0.529, 5.195, -15.028], [-3.529, 3.529, -15.101], [-5.042, -1.897, -14.519], [-1.793, -0.078, -14.418], [-4.487, 1.507, -14.43], [-1.337, 3.062, -14.397], [-6.027, -1.302, -12.47], [-2.149, -0.938, -12.201], [-4.382, 2.274, -12.151], [-2.254, 3.73, -11.866], [-0.049, 0.03, -11.28], [-4.224, 0.005, -11.155], [-2.086, 3.616, -9.16], [0.005, 0.018, -8.767], [-4.188, -0.017, -8.673], [-4.092, 2.466, -8.063], [-2.066, 5.923, -8.06], [-0.117, 2.451, -8.038], [-6.256, -1.204, -5.5], [-2.085, 6.019, -5.5], [-4.17, 2.408, -5.5], [-4.17, 0.0, -4.666], [0.0, 0.0, -4.666], [-2.085, 3.612, -4.666], [-4.17, 0.0, -2.112], [0.0, 0.0, -2.112], [-2.085, 3.612, -2.112], [-6.256, -1.204, -1.277], [-2.085, 6.019, -1.277], [-4.17, 2.408, -1.277], [-6.256, -1.204, 1.277], [-2.085, 6.019, 1.277], [-4.17, 2.408, 1.277], [-4.17, 0.0, 2.112], [0.0, 0.0, 2.112], [-2.085, 3.612, 2.112], [-4.17, 0.0, 4.666], [0.0, 0.0, 4.666], [-2.085, 3.612, 4.666], [-6.256, -1.204, 5.5], [-2.085, 6.019, 5.5], [-4.17, 2.408, 5.5], [-2.059, -1.088, 8.009], [-4.162, 2.357, 8.049], [-6.249, -1.157, 8.111], [-2.125, 3.712, 8.698], [-6.204, 3.67, 8.906], [-4.126, -0.034, 9.026], [-2.643, 4.15, 11.19], [-5.969, 2.708, 11.24], [-4.224, -0.249, 11.614], [-0.339, 4.095, 12.543], [-3.718, 2.162, 12.552], [-1.184, 1.675, 12.51], [-3.3, -1.813, 12.831], [-0.164, -0.041, 13.209], [-4.487, 4.152, 14.469], [-1.61, 5.806, 14.48], [-4.966, 0.997, 14.792], [-1.744, 2.661, 14.739], [-2.699, 0.563, 15.406], [-5.702, -1.178, 15.393], [-5.874, 2.55, 16.24], [-2.683, 4.254, 16.281], [-5.008, -2.654, 17.258], [-1.866, -0.874, 17.286], [-4.62, 0.387, 17.471], [-1.52, 2.22, 17.423], [-3.78, 2.489, 18.289], [-0.613, 4.307, 18.3], [-0.589, 0.688, 19.031], [-3.707, -1.125, 19.057], [-4.549, 4.018, 19.987], [-1.412, 5.844, 20.014], [-4.942, 0.958, 20.152], [-1.797, 2.738, 20.109], [-2.684, 0.645, 21.151], [-5.787, -1.168, 21.102], [-5.833, 2.396, 21.848], [-2.696, 4.207, 21.829]]}}, {"contact_face": "(101)", "contact_strains_percent": [2.0, -0.0], "area_angstrom2": 60.2, "formula": "Cd29Pt24S32Si22", "electron_barrier_eV": -0.13, "hole_barrier_eV": 2.29, "interface_energy_J_per_m2": 0.92, "rough_electron_barrier_at_the_opposite_face_eV": 0.87, "k_mesh": [4, 4, 1], "largest_force_eV_per_angstrom": 0.08, "relaxation_settled": true, "thickest_mixed_layer_angstrom": 0.0, "contact_atoms": 46, "contact_atoms_over_3.6_angstrom_from_the_semiconductors": 29, "structure_from_the_learned_potential": {"lattice_angstrom": [[0.0, 7.223, 0.0], [-8.341, 0.0, 0.0], [3.011, 2.007, 37.82]], "species": ["Si", "Si", "Pt", "Pt", "Pt", "Si", "Pt", "Si", "Pt", "Pt", "Pt", "Pt", "Si", "Si", "Si", "Cd", "S", "S", "S", "S", "Cd", "Cd", "Cd", "S", "S", "S", "S", "Cd", "Cd", "Cd", "Cd", "S", "S", "S", "S", "Cd", "Cd", "Cd", "Cd", "S", "S", "S", "S", "Cd", "Cd", "Cd", "Cd", "S", "S", "S", "S", "Cd", "Cd", "Cd", "Cd", "S", "S", "S", "S", "Cd", "Cd", "Cd", "Cd", "S", "S", "S", "S", "Cd", "Cd", "Cd", "Cd", "S", "S", "S", "S", "Cd", "Si", "Si", "Si", "Pt", "Pt", "Pt", "Pt", "Pt", "Si", "Pt", "Si", "Pt", "Pt", "Si", "Si", "Si", "Si", "Si", "Si", "Pt", "Pt", "Pt", "Pt", "Pt", "Pt", "Pt", "Pt", "Si", "Si", "Si", "Si"], "cartesian_positions_angstrom": [[-1.656, 0.502, -17.313], [-1.649, 4.149, -17.297], [-8.256, 2.308, -16.595], [-4.059, 0.52, -16.585], [-4.056, 4.139, -16.568], [-6.512, 0.402, -16.424], [-8.222, 5.921, -16.391], [-6.51, 4.229, -16.391], [-5.928, 2.304, -15.12], [-1.834, 0.712, -14.951], [-1.804, 3.908, -14.941], [-5.412, 5.929, -14.868], [-3.581, 2.309, -14.448], [-3.057, 5.894, -14.342], [-0.124, 2.315, -14.121], [-0.218, 6.173, -13.566], [-6.256, 5.953, -12.597], [-4.065, 2.318, -12.247], [-2.533, 5.82, -12.169], [-8.161, 2.252, -12.004], [-6.134, 3.715, -11.441], [-1.969, 3.441, -11.25], [-4.505, 7.213, -11.21], [-0.026, 7.219, -9.098], [-6.239, 3.64, -8.917], [-2.039, 3.624, -8.77], [-4.24, 7.224, -8.759], [-8.286, 2.266, -8.068], [-1.998, 6.113, -8.066], [-4.173, 2.452, -8.039], [-6.444, 6.059, -8.036], [-6.256, 6.019, -5.5], [-8.341, 2.408, -5.5], [-2.085, 6.019, -5.5], [-4.17, 2.408, -5.5], [-4.17, 7.223, -4.666], [-6.256, 3.612, -4.666], [0.0, 0.0, -4.666], [-2.085, 3.612, -4.666], [-4.17, 7.223, -2.112], [-6.256, 3.612, -2.112], [0.0, 0.0, -2.112], [-2.085, 3.612, -2.112], [-6.256, 6.019, -1.277], [-8.341, 2.408, -1.277], [-2.085, 6.019, -1.277], [-4.17, 2.408, -1.277], [-6.256, 6.019, 1.277], [-8.341, 2.408, 1.277], [-2.085, 6.019, 1.277], [-4.17, 2.408, 1.277], [-4.17, 7.223, 2.112], [-6.256, 3.612, 2.112], [0.0, 0.0, 2.112], [-2.085, 3.612, 2.112], [-4.17, 7.223, 4.666], [-6.256, 3.612, 4.666], [0.0, 0.0, 4.666], [-2.085, 3.612, 4.666], [-6.256, 6.019, 5.5], [-8.341, 2.408, 5.5], [-2.085, 6.019, 5.5], [-4.17, 2.408, 5.5], [-6.358, 6.087, 7.997], [-4.074, 2.448, 8.047], [-8.321, 2.405, 8.118], [-2.149, 6.008, 8.138], [-6.205, 3.656, 8.588], [-4.245, 0.02, 8.746], [-0.092, 0.046, 9.027], [-2.038, 3.67, 9.106], [-5.14, 4.452, 10.996], [-5.381, 0.545, 11.104], [-8.259, 5.757, 11.132], [-1.759, 2.266, 11.241], [-6.62, 2.593, 12.052], [-6.314, 6.016, 12.016], [-2.935, 2.474, 13.034], [-2.963, 6.148, 13.311], [-0.693, 6.276, 13.333], [-4.446, 4.28, 13.355], [-4.508, 0.714, 13.393], [-0.536, 2.458, 13.444], [-6.44, 6.064, 14.454], [-8.126, 4.327, 14.736], [-6.396, 2.521, 14.882], [-8.065, 0.691, 14.861], [-2.204, 4.315, 14.972], [-2.226, 0.725, 14.99], [-4.681, 4.316, 15.689], [-4.661, 0.754, 15.723], [-2.552, 6.123, 16.534], [-2.526, 2.525, 16.551], [-7.392, 6.12, 16.953], [-7.4, 2.534, 17.106], [-5.016, 6.139, 17.228], [-4.947, 2.551, 17.347], [-0.709, 4.341, 17.298], [-0.677, 0.697, 17.284], [-2.59, 6.15, 18.92], [-2.572, 2.489, 18.929], [-6.691, 4.344, 18.855], [-6.656, 0.722, 18.875], [-4.201, 4.338, 19.071], [-4.242, 0.702, 19.159], [-0.731, 4.343, 19.708], [-0.738, 0.713, 19.704]]}, "structure_relaxed_in_r2scan": {"lattice_angstrom": [[0.0, 7.223, 0.0], [-8.341, 0.0, 0.0], [2.907, 1.992, 37.811]], "species": ["Si", "Si", "Pt", "Pt", "Pt", "Si", "Pt", "Si", "Pt", "Pt", "Pt", "Pt", "Si", "Si", "Si", "Cd", "S", "S", "S", "S", "Cd", "Cd", "Cd", "S", "S", "S", "S", "Cd", "Cd", "Cd", "Cd", "S", "S", "S", "S", "Cd", "Cd", "Cd", "Cd", "S", "S", "S", "S", "Cd", "Cd", "Cd", "Cd", "S", "S", "S", "S", "Cd", "Cd", "Cd", "Cd", "S", "S", "S", "S", "Cd", "Cd", "Cd", "Cd", "S", "S", "S", "S", "Cd", "Cd", "Cd", "Cd", "S", "S", "S", "S", "Cd", "Si", "Si", "Si", "Pt", "Pt", "Pt", "Pt", "Pt", "Si", "Pt", "Si", "Pt", "Pt", "Si", "Si", "Si", "Si", "Si", "Si", "Pt", "Pt", "Pt", "Pt", "Pt", "Pt", "Pt", "Pt", "Si", "Si", "Si", "Si"], "cartesian_positions_angstrom": [[-1.58, 0.496, -17.347], [-1.574, 4.162, -17.349], [-8.128, 2.296, -16.394], [-4.008, 0.458, -16.666], [-3.993, 4.179, -16.656], [-6.448, 0.442, -16.406], [-8.093, 5.916, -16.463], [-6.453, 4.17, -16.443], [-5.559, 2.323, -15.212], [-1.838, 0.533, -15.0], [-1.778, 4.082, -15.0], [-5.462, 5.905, -14.895], [-3.337, 2.318, -14.395], [-3.177, 5.879, -14.272], [-0.577, 2.295, -14.061], [-0.257, 6.071, -13.574], [-6.307, 5.966, -12.617], [-4.071, 2.307, -12.252], [-2.674, 5.815, -12.106], [-8.199, 2.244, -12.067], [-6.145, 3.712, -11.51], [-1.998, 3.471, -11.22], [-4.578, 7.232, -11.185], [-0.024, 7.216, -9.089], [-6.255, 3.634, -8.963], [-2.038, 3.622, -8.744], [-4.26, 7.236, -8.732], [-8.28, 2.268, -8.072], [-2.016, 6.12, -8.076], [-4.194, 2.469, -8.041], [-6.442, 6.037, -8.04], [-6.256, 6.019, -5.5], [-8.341, 2.408, -5.5], [-2.085, 6.019, -5.5], [-4.17, 2.408, -5.5], [-4.17, 7.223, -4.666], [-6.256, 3.612, -4.666], [0.0, 0.0, -4.666], [-2.085, 3.612, -4.666], [-4.17, 7.223, -2.112], [-6.256, 3.612, -2.112], [0.0, 0.0, -2.112], [-2.085, 3.612, -2.112], [-6.256, 6.019, -1.277], [-8.341, 2.408, -1.277], [-2.085, 6.019, -1.277], [-4.17, 2.408, -1.277], [-6.256, 6.019, 1.277], [-8.341, 2.408, 1.277], [-2.085, 6.019, 1.277], [-4.17, 2.408, 1.277], [-4.17, 7.223, 2.112], [-6.256, 3.612, 2.112], [0.0, 0.0, 2.112], [-2.085, 3.612, 2.112], [-4.17, 7.223, 4.666], [-6.256, 3.612, 4.666], [0.0, 0.0, 4.666], [-2.085, 3.612, 4.666], [-6.256, 6.019, 5.5], [-8.341, 2.408, 5.5], [-2.085, 6.019, 5.5], [-4.17, 2.408, 5.5], [-6.365, 6.117, 7.989], [-4.066, 2.478, 8.037], [-8.314, 2.424, 8.104], [-2.13, 6.044, 8.134], [-6.205, 3.683, 8.597], [-4.236, 0.043, 8.743], [-0.084, 0.084, 9.096], [-2.024, 3.707, 9.114], [-5.136, 4.466, 10.994], [-5.402, 0.552, 11.078], [-8.226, 5.758, 11.164], [-1.724, 2.29, 11.235], [-6.576, 2.598, 12.087], [-6.28, 6.025, 12.064], [-2.896, 2.463, 13.039], [-2.923, 6.136, 13.268], [-0.665, 6.242, 13.363], [-4.404, 4.276, 13.334], [-4.458, 0.699, 13.336], [-0.502, 2.418, 13.445], [-6.413, 6.062, 14.539], [-8.106, 4.318, 14.7], [-6.396, 2.5, 14.894], [-8.058, 0.675, 14.87], [-2.177, 4.301, 14.986], [-2.237, 0.714, 14.995], [-4.661, 4.303, 15.676], [-4.678, 0.728, 15.68], [-2.57, 6.103, 16.499], [-2.563, 2.521, 16.511], [-7.416, 6.087, 16.973], [-7.429, 2.521, 17.093], [-5.039, 6.131, 17.226], [-4.981, 2.525, 17.32], [-0.71, 4.313, 17.358], [-0.712, 0.674, 17.288], [-2.627, 6.121, 18.857], [-2.61, 2.49, 18.858], [-6.633, 4.325, 18.9], [-6.657, 0.721, 18.84], [-4.224, 4.309, 19.133], [-4.244, 0.695, 19.104], [-0.746, 4.315, 19.716], [-0.735, 0.695, 19.649]]}}], "notes_on_the_results": {"notes": ["in cells 2 and 3 the two interfaces together are rich in the semiconductor's anions, as the search could choose among a face's endings and add atoms; a real contact with fewer to draw on could have another barrier", "at electron barriers under 0.18 eV the Fermi level is inside r²SCAN's own conduction band, whose electrons may hold the barrier up", "the search could add or remove atoms at the chemical potentials given, as if from a reservoir, and the interface energy includes what that gained; had the two crystals been their only source, with pure elements left over, the same cells would give 1.31 J/m², or less if those elements reacted in turn", "the calculated gap is 0.2 to 0.4 eV narrower than the measured one"]}, "run_times": ["structure search with the learned potential PET-MAD, 3 runs (86 to 164 atoms): 734 to 1,163 s each on 16 vCPUs (AMD EPYC).", "r²SCAN relaxation in our DFT code, 3 runs (86 to 164 atoms): 89 to 307 s each on 16 vCPUs (AMD EPYC, Intel Xeon).", "r²SCAN single point in our DFT code (164 atoms): 785 s on 16 vCPUs (AMD EPYC).", "r²SCAN single point in our DFT code, 2 runs (86 to 107 atoms): 81 to 124 s each on 16 vCPUs (AMD EPYC, Intel Xeon)."]}